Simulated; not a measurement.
{"formula": "TiNbI6", "space_group": "C2/m", "property": "Bader charges", "method": {"name": "r²SCAN+U+rVV10 (U = 1.4 eV on Ti), with Bader's analysis of the density", "program": "our DFT code", "known_error": "In our tests on over 100 crystals, our DFT code's and VASP's mean charges of an element differed by 0.01 e in the median, and by about 0.3 e at most, in perchlorates, where our DFT code's match a calculation with all the electrons."}, "notes": ["A Bader charge is not an oxidation state: in a salt it's usually smaller, and in an alloy it also counts how the atoms share the space.", "Our own script averages the atoms' charges, and gives any maximum of the density on a bond between two like atoms of a non-metal or metalloid to those atoms.", "The values leave out spin–orbit coupling.", "The remaining notes are on the crystal's structure and ground state.", "r²SCAN+U+rVV10 can choose the wrong magnetic order, or give one to a crystal that really has none.", "With a U, an order of the d orbitals can distort a crystal far more than it really does."], "caution": "The crystal's structure or ground state is in some doubt; see the notes after the results.", "structure": {"cell": {"a": 7.172, "b": 12.38, "c": 13.313, "beta": 90.5}, "sites": [["Ti", "2a", 0, 0, 0], ["Ti", "2c", 0, 0, 0.5], ["Nb", "4i", 0.0038, 0, 0.2473], ["I", "4i", 0.3173, 0, 0.6247], ["I", "4i", 0.323, 0, 0.1204], ["I", "8j", 0.1597, 0.1603, 0.8771], ["I", "8j", 0.1608, 0.1599, 0.3723]], "relaxed_in": "r²SCAN+U+rVV10 (U = 1.4 eV on Ti)", "starting_structure": "a calculated one from the Open Quantum Materials Database"}, "values": {"mean_charges_e": {"Ti": 1.59, "Nb": 1.44, "I": -0.51}, "mean_basin_volumes_Å3": {"Ti": 11.4, "Nb": 15.9, "I": 44.6}}, "ground_state": {"method": "r²SCAN+U+rVV10", "program": "our DFT code", "energy_above_hull_meV_per_atom": 38, "magnetic_order": "ferrimagnetic"}, "notes_on_the_results": {"notes": ["The remaining notes are on the crystal's structure and ground state.", "The crystal's structure is within 0.1 Å of space group P-31m.", "The crystal's relaxation began in space group P-31m with 8 atoms in the primitive cell, and didn't keep that symmetry.", "The crystal has moments on Nb, which has no U, and in our tests on such compounds so narrow a gap in r²SCAN+U+rVV10 was typically a seventh of HSE06's."]}, "run_times": {"this_property": ["Our DFT code, r²SCAN+U+rVV10 single point with Bader charges (32 atoms, 48 k-points, spin-polarised): 9.3 min on 16 vCPUs (Intel Xeon)."]}}